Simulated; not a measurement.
{"formula": "Pb5Sn3Br16", "space_group": "Cm", "property": "Mössbauer parameters", "of": {"nucleus": "119Sn"}, "method": {"name": "r²SCAN+rVV10", "program": "dft", "known_error": "In our tests its isomer shifts missed 27 measured ones by 0.12 mm/s on average, and its splittings were typically a quarter off, and too large for tin(II)."}, "notes": ["The parameters are for atoms at rest. Velocities are for the γ ray of 23.87 keV. The splitting has the sign of eQVzz, for the excited level's tabulated quadrupole moment Q of −132 mb (Stone, IAEA, INDC(NDS)-0833, 2021). A site's number counts its element's sites in the structure's order.", "The isomer shift is against CaSnO₃ or SnO₂, from the density at the nucleus by a straight line that is fitted to the measured shifts of 27 sites. How well it ranks similar crystals hasn't been tested.", "Spin–orbit coupling is left out, which can move the gradients at and beside Pb and Sn. In our tests it moved some heavy elements' by next to nothing, and Bi's in Bi₂Se₃ by over half.", "Where the asymmetry is near 1, the signs and Vzz's axis say little.", "The remaining notes are on the crystal's structure and ground state.", "Without spin–orbit coupling, the gap in r²SCAN+rVV10 of a halide of Tl or Pb is typically about 10% too narrow.", "With spin–orbit coupling a gap in r²SCAN+rVV10 is usually too narrow, so it needn't be nearer the real one than the gap without."], "values": {"sites": {"Sn1": {"isomer_shift_mm_per_s": 4.25, "quadrupole_splitting_mm_per_s": 0.1, "Vzz_1e21_V_per_m2": -1.22, "asymmetry": 0.43, "Vzz_axis": "at 49° to its shortest bond (to Br)"}, "Sn2": {"isomer_shift_mm_per_s": 4.25, "quadrupole_splitting_mm_per_s": 0.13, "Vzz_1e21_V_per_m2": -1.38, "asymmetry": 0.83, "Vzz_axis": "at 58° to its shortest bond (to Br)"}}, "mean_isomer_shift_mm_per_s": 4.25}, "structure": {"cell": {"a": 14.988, "b": 8.659, "c": 13.409, "beta": 90.28}, "sites": [["Pb", "2a", 0, 0, 0], ["Pb", "2a", 0.168, 0, 0.7366], ["Pb", "2a", 0.5006, 0, 0.2349], ["Pb", "4b", 0.4168, 0.2492, 0.4999], ["Sn", "2a", 0.6658, 0, 0.4995], ["Sn", "4b", 0.2495, 0.2492, 0.9999], ["Br", "2a", 0.1683, 0, 0.1272], ["Br", "2a", 0.3302, 0, 0.8738], ["Br", "2a", 0.3369, 0, 0.3687], ["Br", "2a", 0.4998, 0, 0.629], ["Br", "2a", 0.674, 0, 0.1243], ["Br", "2a", 0.8295, 0, 0.8751], ["Br", "2a", 0.8279, 0, 0.374], ["Br", "2a", 0.9906, 0, 0.6327], ["Br", "4b", 0.0833, 0.2567, 0.3709], ["Br", "4b", 0.0869, 0.2459, 0.8711], ["Br", "4b", 0.2525, 0.2637, 0.6278], ["Br", "4b", 0.4103, 0.263, 0.1301]], "relaxed_in": "r²SCAN+rVV10", "starting_structure": "a calculated one from the Alexandria database"}, "ground_state": {"method": "r²SCAN+rVV10", "program": "dft", "energy_above_hull_meV_per_atom": 53, "magnetic_order": "none"}, "notes_on_the_results": {"notes": ["By Löwdin's projections, Sn1's valence shell holds 1.97 s and 1.44 p electrons, of which the p orbital along the axis of Vzz holds 0.49 electrons, and the two across it 0.47 each on average; Sn2's valence shell holds 1.98 s and 1.43 p electrons, of which the p orbital along the axis of Vzz holds 0.49 electrons, and the two across it 0.47 each on average. These counts move charge from anions to cations, so they compare only between sites with like neighbours, and to about 0.03 electron. In our tests an imbalance of under 0.2 electron followed the gradient poorly. In a few test crystals an s electron was worth about +3.6 mm/s of shift, and a p electron −0.4."]}, "run_times": {"this_property": ["r²SCAN+rVV10 single point with electric field gradients (24 atoms, 48 k-points): 36 s on 16 vCPUs (Intel Xeon).", "r²SCAN+rVV10 single point (24 atoms, 48 k-points): 49 s on 16 vCPUs (Intel Xeon).", "Together these used 23 vCPU-minutes."]}}